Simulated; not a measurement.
{"formula": "PbPtBr6", "space_group": "C2/c", "property": "orbital make-up of the electronic states", "method": {"name": "r²SCAN+rVV10, with Löwdin's projections of the states", "program": "our DFT code", "known_error": "In our tests on 61 crystals, our DFT code and VASP agreed within 0.05 eV on a centre and 1 point on a share nine times in ten, but another choice of orbitals often changes a share by 10 to 60% of itself, and typically moves a centre by 0.1 eV, or by 0.3 for an early metal's d and 0.7 for a metal's p."}, "notes": ["Our DFT code projects the states on free atoms' orbitals, made orthogonal by Löwdin's method, and our own script averages over energy, so counts and shares are approximate.", "A shell's centre is the mean energy of the middle 80% of its filled states, over all its element's atoms, and its marks are the means around their 10% and 90% points. Its count includes its share of the bonds, so a formally empty shell has one too.", "Energies are from the valence-band top, and states are counted down to −12 eV, or −17 for Pb 6s, Pb 6p and Br 4p. A shell may have gaps between its marks, so its centre is a mean and needn't be a level. Weight in a distant band can pull a mark far out, and the centre too.", "The shares of the highest filled and the lowest empty state are means over any states that are degenerate with them. Those within 0.3 eV can differ, since a flatter band nearby can outweigh that state.", "The rest of the states lies in shells that aren't named, such as most elements' outer s, or in no orbital, as between the atoms. Most metals' empty p shells aren't projected on, so their neighbours' counts and shares take in part of that weight.", "These states are calculated without spin–orbit coupling, which would split Br 4p, Pb 6p and Pt 5d.", "The remaining notes are on the crystal's structure and ground state.", "In our tests on compounds of Rh, Ir, Pd, Pt or Au with oxygen or a halogen, the gap in r²SCAN+rVV10 was typically 30 to 50% narrower than HSE06's, which may itself be too wide.", "With spin–orbit coupling a gap in r²SCAN+rVV10 is usually too narrow, so it needn't be nearer the real one than the gap without."], "caution": "The crystal's structure or ground state is in some doubt; see the notes after the results.", "values": {"filled_shells": {"Pb 6s": {"electrons_per_atom": 2.0, "centre_eV": -6.56, "lower_mark_eV": -7.3, "upper_mark_eV": -1.7}, "Pb 6p": {"electrons_per_atom": 1.3, "centre_eV": null, "lower_mark_eV": null, "upper_mark_eV": -0.9}, "Pt 5d": {"electrons_per_atom": 8.3, "centre_eV": -3.37, "lower_mark_eV": -4.7, "upper_mark_eV": -0.5}, "Br 4p": {"electrons_per_atom": 5.3, "centre_eV": -1.72, "lower_mark_eV": -4.4, "upper_mark_eV": -0.3}}, "shares_within_0.3_eV_of_the_valence_band_top_percent": {"Br 4p": 85, "Pt 5d": 13, "Pb 6s": 1, "Pb 6p": 1, "the rest": 1}, "shares_within_0.3_eV_of_the_conduction_band_bottom_percent": {"Br 4p": 60, "Pt 5d": 35, "Pb 6p": 1, "the rest": 4}, "shares_of_the_highest_filled_state_percent": {"Br 4p": 75, "Pt 5d": 19, "Pb 6s": 3, "Pb 6p": 1, "the rest": 1}, "shares_of_the_lowest_empty_state_percent": {"Br 4p": 56, "Pt 5d": 36, "Pb 6p": 2, "the rest": 6}}, "structure": {"cell": {"a": 9.755, "b": 9.162, "c": 10.608, "beta": 88.06}, "sites": [["Pb", "4e", 0, 0.0713, 0.25], ["Pt", "4c", 0.25, 0.25, 0], ["Br", "8f", 0.0109, 0.3162, 0.0642], ["Br", "8f", 0.1988, 0.2798, 0.7738], ["Br", "8f", 0.1866, 0.0115, 0.4974]], "relaxed_in": "r²SCAN+rVV10", "starting_structure": "a calculated one from the Alexandria database"}, "ground_state": {"method": "r²SCAN+rVV10", "program": "our DFT code", "energy_above_hull_meV_per_atom": 7, "magnetic_order": "none"}, "notes_on_the_results": {"notes": ["Part of Pb 6p lies far down, among the s bands, which pull its lower mark down to −14.3 eV, and can pull its centre too, which comes out at −3.60 eV, so neither is given as a value.", "The remaining notes are on the crystal's structure and ground state.", "The crystal's relaxation moved far from the starting structure.", "The crystal lies 7 meV per atom above another structure of this formula, one from our own calculations in space group P4_2/m."]}, "run_times": {"this_property": ["Our DFT code, r²SCAN+rVV10 single point with density of states (16 atoms, 48 k-points, 486-point k-mesh for the density of states): 74 s on 16 vCPUs (Intel Xeon)."]}}